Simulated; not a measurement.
{"formula": "CuHgPtO4", "space_group": "Imma", "property": "effective masses", "method": {"name": "r²SCAN without spin–orbit coupling or phonons, as the bare bands' conductivity masses, averaged over each edge's carriers at 300 K", "program": "The DFT code and BoltzTraP2 26.3.1", "known_error": "We have no test on magnets or on bands as narrow as its holes', whose masses depend strongly on the functional, and whose real carriers often hop as small polarons."}, "notes": ["A carrier's mass is the harmonic mean over directions.", "The distance to the next band is the least at one k-point, among the states within 0.1 eV of the edge.", "The masses are averaged over magnetic domains.", "The moments are held in their order, which a real crystal may have lost at 300 K. Another order, even of nearly the same energy, can halve or double a heavy mass.", "The remaining notes are on the crystal's structure and ground state.", "r²SCAN binds monovalent Cu in oxides too weakly against divalent Cu and the metal, by about 0.1 eV for each Cu atom in our test against measurement. So it makes Cu₂O unstable against CuO and Cu, though the real one is stable.", "r²SCAN can choose the wrong magnetic order, or give one to a crystal that really has none."], "caution": "Some of these results are doubtful; see the notes after them.", "structure": {"cell": {"a": 5.716, "b": 6.264, "c": 9.787}, "sites": [["Cu", "4c", 0.25, 0.25, 0.25], ["Hg", "4e", 0, 0.25, 0.667], ["Pt", "4a", 0, 0, 0], ["O", "8h", 0, 0.0452, 0.2042], ["O", "8i", 0.2241, 0.25, 0.9967]], "relaxed_in": "r²SCAN", "starting_structure": "a calculated one from the Alexandria database"}, "values": {"electron_mass_mₑ": 0.45, "electron_masses_by_direction_mₑ": {"along b": 0.38, "along c": 0.46, "along a": 0.55}, "electron_density_of_states_mass_mₑ": 0.45, "effective_density_of_conduction_states_at_300_K_per_cm3": 7.6e+18, "distance_to_the_next_conduction_band_of_its_spin_eV": 0.39, "hole_mass_mₑ": 3.0, "hole_masses_by_direction_mₑ": {"along a": 2.4, "along c": 3.1, "along b": 3.9}, "hole_density_of_states_mass_mₑ": 4.1, "effective_density_of_valence_states_at_300_K_per_cm3": 2.1e+20, "distance_to_the_next_valence_band_of_its_spin_eV": 0.16}, "ground_state": {"method": "r²SCAN", "program": "dft", "energy_above_hull_meV_per_atom": 4, "magnetic_order": "antiferromagnetic"}, "notes_on_the_results": {"notes": ["The gap of these bands, 0.62 eV, is well under HSE06's, 1.89, but HSE06 can overstate the gaps of such compounds, so either may be the nearer.", "The magnetic cell is twice as large as the crystal's primitive cell. That folds the bands, so the next band can be the same one, brought from another wavevector.", "The remaining notes are on the crystal's structure and ground state.", "Without a U, the gap in r²SCAN of a compound with moments on an open d shell can be several times too narrow."]}, "run_times": {"this_property": ["r²SCAN single point with band energies, 6 runs (28 atoms, 128 k-points, spin-polarised): from 52 s (bands at 1 k-point) to 5.0 min (bands at 298 k-points) on 16 vCPUs, summing to 19 min.", "BoltzTraP2, band interpolation and Boltzmann transport (28 atoms, 12 bands, 447 irreducible k-points): 6 s on 4 vCPUs (Intel Xeon).", "Together these used 5.0 vCPU-hours."]}}